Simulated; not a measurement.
{"formula": "ZnSnO3", "space_group": "R3c", "property": "point defect", "of": {"defect": "Li on Zn's site"}, "method": {"name": "r²SCAN supercell at one k-point, searched from several starting structures in PBEsol, corrected for its size, and set against HSE06's band edges", "program": "VASP 6.6.1, with our DFT code for the band edges and the permittivity, and pydefect 0.10.1 for the correction", "known_error": "Twenty-four acceptors' levels were 0.26 eV from measured ones on average, and mostly too deep, and localised holes were up to 0.8 eV too deep; formation energies were 0.5 eV off for Schottky and Frenkel pairs, nearly all in halides, and a like calculation of neutral oxygen vacancies was 0.8 eV off."}, "notes": ["Charges from +1 to −1 were calculated, in a supercell of 80 atoms whose images lie 10.5 Å apart. There, at one mean-value k-point, away from Γ, VASP relaxed seven defect structures with PBEsol, and then, with r²SCAN, the best at each charge that the defect held. A relaxation stops, often at its first step in the second functional, once it is predicted to gain under 4 meV more in the first or 8 meV in the second, and that gain is counted. One that runs out of steps may have up to 50 meV left. The size correction (after Kumagai and Oba) uses a static permittivity of 13 to 22 by axis.", "The remaining notes are on the crystal's structure and ground state.", "The gap of an oxide of Zn, Cd, In or tetravalent Sn in r²SCAN is often half the real one."], "caution": "Some of these results are doubtful; see the notes after them.", "values": {"host_band_gap_eV": 3.14, "stable_charges": [1, 0, -1], "transition_levels": [{"charges": "+1/0", "above_valence_band_eV": null, "below_conduction_band_eV": null}, {"charges": "0/-1", "above_valence_band_eV": 0.79, "below_conduction_band_eV": 2.35, "kind": "hole localised at the defect"}], "formation_energy_with_fermi_level_at_valence_band_top_eV": {"+1": 1.26, "0": 1.92, "-1": 2.71}, "formation_energy_with_fermi_level_in_mid_gap_eV": 1.14, "growth_for_these_energies": {"favours_the_defect": "most", "chemical_potentials_from_elements_at_0_K_eV": {"Li": -2.93, "Zn": -2.17}, "in_equilibrium_with": ["the phases into which the crystal would decompose, in its place", "O₂ gas at 1000 K and 1 bar", "solid Li₂ZnSn₃O₈ from the Materials Project"]}, "unpaired_electrons": {"+1": 0, "0": 1, "-1": 0}, "capture_of_a_carrier": {"charge_before": 0, "captures": "electron", "zero_phonon_line_eV": 2.35, "relaxation_energy_eV": 1.11, "mean_phonon_energy_meV": 49, "huang_rhys_factor": 22.5, "classical_barrier_to_nonradiative_capture_eV": 0.35, "emission_peak_if_radiative_eV": 1.24, "emission_width_at_300_K_eV": 0.64}}, "structure": {"cell": {"a": 5.27, "c": 14.02}, "sites": [["Zn", "6a", 0, 0, 0], ["Sn", "6a", 0, 0, 0.2179], ["O", "18b", 0.0358, 0.3569, 0.2876]], "relaxed_in": "r²SCAN", "starting_structure": "a calculated one from the Materials Project"}, "ground_state": {"method": "r²SCAN", "program": "our DFT code", "energy_above_hull_meV_per_atom": 32, "magnetic_order": "none"}, "notes_on_the_results": {"notes": ["Aligned by the mean electrostatic potential, HSE06's valence-band top lies 0.94 eV below r²SCAN's, and its conduction-band bottom 0.19 eV above r²SCAN's, whose gap is 2.01 eV with the supercell's settings. These values leave out spin–orbit coupling, which hardly changes the ground state's gap. Unless it is said below, a deep level stays put while those edges move, so its depth changes by that edge's shift.", "The level (+1/0) isn't settled, since if the localised hole comes out too deep, it comes out too near the valence band. The crossing (+1/−1) doesn't depend on that, and lies 0.72 eV above the valence-band top. At the level (0/−1) the hole is localised on a single O (one with 1 Li, 2 Sn and 1 Zn neighbours). Its energy is taken from the orbital that it empties, in the distorted cell with that orbital filled, since r²SCAN would spread it out, and moves with the valence-band top from r²SCAN to HSE06.", "At a charge of −1, it has 6 O at 2.00 to 2.38 Å, where Zn had 6 O at 1.99 to 2.33 Å. At a charge of +1, it has 5 O at 1.91 to 2.25 Å, where Zn had 6 O at 1.99 to 2.33 Å (of which 1 O is now 2.64 Å away), and lies 0.3 Å off the site, and 2 O atoms have moved 0.7 to 0.9 Å off their sites. At a charge of 0 the defect has the localised hole. 71% of its orbital is on one O, with 9% on another O nearby. The first O's bond to Li, of 2.00 Å, lengthens by 0.03 Å, its 2 bonds to Sn, of 2.01 to 2.06 Å, lengthen by 0.11 Å, and its bond to Zn, of 2.27 Å, lengthens by 0.38 Å. The O moves 0.26 Å relative to those neighbours.", "These energies put the crystal 32 meV per atom above its competing phases of other formulas, so it is taken as level with them, which narrows the chemical potentials' range or fixes them.", "At a charge of 0 the defect can capture an electron from the conduction-band bottom, which frees 2.35 eV. The atoms then move, by 2.6 amu^½ Å in mass-weighted distance, and give 1.11 eV to phonons, so the emission peaks at 1.24 eV. Of that relaxation, 0.34 eV is the correction for the cell's size, mostly for the ions' polarisation beyond it. The motion and its forces are only those within the cell. By the forces that set off that motion, the phonons' mean energy is 49 meV, and so the Huang–Rhys factor is 22. That makes the band 0.55 eV wide at half its height in the cold, and 0.64 eV at 300 K. The two states' parabolas cross 0.35 eV up, which is the classical barrier to capture without light. Any error in HSE06's gap passes into these energies. Stiff modes rule the phonons' mean energy, so the Huang–Rhys factor is a lower bound. In our tests in GaN, this method's emission peaks were 0.15 to 0.9 eV too low.", "By this method a hole also traps itself in the perfect crystal, by 0.37 eV, so no more than the rest of its depth binds it to the defect.", "These numbers aren't settled, and are only for information. Counted from the valence-band top, the runs put the level (+1/0) at 0.66 eV.", "O₂ is taken as no richer than at 1000 K and 1 bar, and all else is at 0 K. With the Fermi level less than 0.44 eV below the conduction-band bottom its energy is below zero, so it would form until it had pushed the Fermi level back.", "The charge 0 is stable by only 0.07 eV, which is within this method's error, so it may not be stable at all. This Li has no valence electron left to give once the defect's charge is −1, so at +1 the further holes are on the host's atoms, some of which may have formed a new bond. Only the nearest neighbours are listed, so longer bonds may be left out. HSE06 often makes so wide a gap too narrow, by a few tenths of an eV or, in the widest, by over 2 eV, so levels may lie further from one edge or both than is given, and one just inside the true gap may be missed. The edges' error also passes into the formation energies of charged states, and of those with a shallow or localised carrier.", "The remaining notes are on the crystal's structure and ground state.", "Only estimates put some other structures of this formula higher, so one may still be lower. They rest partly on a stored DFT result in VASP's r²SCAN+rVV10, shifted by a fit to the scale of our DFT code's r²SCAN, and partly on a structure that a learned potential relaxed, and DFT didn't."]}, "run_times": {"this_property": ["Our DFT code, r²SCAN single point (10 atoms, 108 k-points): 4 s on 4 vCPUs (AMD EPYC).", "Our DFT code, HSE06 single point (10 atoms, 108 k-points): 14 s on 16 vCPUs (Intel Xeon).", "Our DFT code, r²SCAN single point with band energies (10 atoms, 196 k-points, bands at 4 k-points): 5 s on 4 vCPUs (AMD EPYC).", "Our DFT code, r²SCAN DFPT Γ-point phonons, permittivity and Born charges with their ground state (10 atoms, 5×5×5 k-mesh, further k-points of its own for the field's response): 28 s on 16 vCPUs (AMD EPYC).", "pydefect, finite-size charge corrections, 13 runs: 2 to 3 s each on 4 vCPUs, summing to 28 s.", "Its runs, timed or not, include those on the perfect crystal, and any on an element, but not those behind its hull of competing phases."]}}